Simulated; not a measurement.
{"formula": "FeMoO4", "space_group": "C2/m", "property": "altermagnetism and spin splitting", "method": {"name": "r²SCAN+U (U = 2.5 eV on Fe and 2.7 eV on Mo)", "program": "dft", "known_error": "Its classing of a given order agreed with a second analysis for all 137 antiferromagnets in our tests, so it is as sure as the calculated order and structure."}, "notes": ["In the calculated order, spins are parallel out to 5.00 Å, and opposed in all of the Fe1–Fe1 pairs at 5.02 Å and in none of the Fe2–Fe2 pairs at 5.09 Å. An element's sites are numbered as they come in the structure. The real crystal's pattern can be another.", "The remaining notes are on the crystal's structure and ground state.", "A crystal with this formula and space group has been made, but this one began from another, predicted structure, and needn't have the same arrangement of atoms.", "In our tests on oxides, the gap in r²SCAN with a U missed measured ones by 0.5 eV on average, and was about as often too wide as too narrow.", "r²SCAN+U can choose the wrong magnetic order, or give one to a crystal that really has none."], "caution": "The crystal's structure or ground state is in some doubt; see the notes after the results.", "structure": {"cell": {"a": 9.849, "b": 9.015, "c": 7.654, "beta": 114.14}, "sites": [["Fe", "4g", 0, 0.1958, 0], ["Fe", "4i", 0.1931, 0, 0.3451], ["Mo", "4h", 0, 0.2164, 0.5], ["Mo", "4i", 0.2153, 0, 0.8591], ["O", "4i", 0.15, 0, 0.0606], ["O", "4i", 0.1528, 0, 0.586], ["O", "8j", 0.0095, 0.1493, 0.7386], ["O", "8j", 0.1517, 0.3342, 0.5711], ["O", "8j", 0.1656, 0.3486, 0.0804]], "relaxed_in": "r²SCAN+U (U = 2.5 eV on Fe and 2.7 eV on Mo)", "starting_structure": "a calculated one from the Alexandria database"}, "values": {"is_altermagnet": false, "largest_spin_moment_within_a_sphere_μB": 3.45}, "ground_state": {"method": "r²SCAN+U", "program": "dft", "energy_above_hull_meV_per_atom": 23, "magnetic_order": "antiferromagnetic"}, "notes_on_the_results": {"notes": ["It isn't an altermagnet, since a translation takes one spin's atoms to the other's, which makes the two spins' bands the same at every k-point. None of the orders that were searched is one.", "The remaining notes are on the crystal's structure and ground state.", "Another structure of this formula, one built by analogy with a form of MnMoO₄, in space group P2/c, lies 15 meV per atom below the crystal."]}}